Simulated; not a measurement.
{"formula": "Hf2TiSi2", "space_group": "P4/mbm", "property": "orbital make-up of the electronic states", "method": {"name": "r²SCAN, with Löwdin's projections of the states", "program": "our DFT code", "known_error": "In our tests on 61 crystals, our DFT code and VASP agreed within 0.05 eV on a centre and 1 point on a share nine times in ten, but another choice of orbitals often changes a share by 10 to 60% of itself, and typically moves a centre by 0.1 eV, or by 0.3 for an early metal's d and 0.7 for a metal's p."}, "notes": ["Our DFT code projects the states on free atoms' orbitals, made orthogonal by Löwdin's method, and our own script averages over energy, so counts and shares are approximate.", "A shell's centre is the mean energy of the middle 80% of its filled states, over all its element's atoms, and its marks are the means around their 10% and 90% points. Its count includes its share of the bonds, so a formally empty shell has one too.", "Energies are from the Fermi level, and states are counted down to −17 eV. A shell may have gaps between its marks, so its centre is a mean and needn't be a level. Weight in a distant band can pull a mark far out, and the centre too.", "Densities of states are of both spins, and are converged to about 5%, except beside narrow peaks and in dips. Those at the Fermi level are averaged over about 0.1 eV, so beside a steep edge they take in its tail.", "The rest of the states lies in shells that aren't named, such as most elements' outer s, or in no orbital, as between the atoms. Most metals' empty p shells aren't projected on, so their neighbours' counts and shares take in part of that weight.", "These states are calculated without spin–orbit coupling, which would split Hf 5d."], "caution": "The crystal's structure or ground state is in some doubt; see the notes after the results.", "structure": {"cell": {"a": 6.801, "c": 3.711}, "sites": [["Hf", "4g", 0.1738, 0.6738, 0], ["Ti", "2b", 0, 0, 0.5], ["Si", "4h", 0.3738, 0.8738, 0.5]], "relaxed_in": "r²SCAN", "starting_structure": "a calculated one from the Alexandria database"}, "values": {"filled_shells": {"Hf 5d": {"electrons_per_atom": 3.3, "centre_eV": -2.31, "lower_mark_eV": -6.6, "upper_mark_eV": -0.5}, "Ti 3d": {"electrons_per_atom": 2.9, "centre_eV": -1.23, "lower_mark_eV": -4.0, "upper_mark_eV": -0.3}, "Si 3p": {"electrons_per_atom": 3.0, "centre_eV": -3.35, "lower_mark_eV": -6.5, "upper_mark_eV": -1.4}}, "states_at_the_fermi_level_per_eV_per_atom": 0.37, "mean_states_per_eV_per_atom_in_ranges_from_the_fermi_level": {"−1.5 to 0 eV": 0.74, "−0.3 to 0 eV": 0.52, "0 to 0.3 eV": 0.49, "0 to 1.5 eV": 0.46}, "shares_at_the_fermi_level_percent": {"Hf 5d": 43, "Ti 3d": 43, "Si 3p": 7, "the rest": 7}, "states_at_the_fermi_level_per_eV_per_atom_of_its_element": {"Hf 5d": 0.4, "Ti 3d": 0.8, "Si 3p": 0.062}}, "ground_state": {"method": "r²SCAN", "program": "our DFT code", "energy_above_hull_meV_per_atom": 29, "magnetic_order": "antiferromagnetic"}, "notes_on_the_results": {"notes": ["Within 1.5 eV of the Fermi level the density of states, per eV and atom and averaged over about 0.1 eV, is highest (1.06) at −0.50 eV. It stays above half of that from −1.63 to −0.18 eV, which reaches beyond those 1.5 eV. Within 1.5 eV of the Fermi level it is lowest (0.28) at +0.85 eV.", "The remaining notes are on the crystal's structure and ground state.", "Only some starts reach its moments, and DFT often gives such a metal moments that the real one lacks, so this one's may not be real."]}, "run_times": {"this_property": ["Our DFT code, r²SCAN single point with density of states (20 atoms, 5×5×5 k-mesh, 900-point k-mesh for the density of states, spin-polarised): 50 s on 16 vCPUs (AMD EPYC)."]}}